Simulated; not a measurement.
{"formula": "Cu7Zn5", "space_group": "Cm", "property": "relaxed structure and formation energy", "method": {"name": "r²SCAN", "program": "dft", "known_error": "On alloys and other crystals with few anions or none in our tests, it missed measured formation enthalpies by 0.05 eV per atom and volumes by 1.5% on average. Its competing phases and elements may have used any of our builds. Put on one zero, their energies agreed within 0.13 meV per atom in nine of ten, but about one magnetic run in fifty ended in another state."}, "notes": ["A learned potential took the relaxation's first steps, and DFT finished it. No distortion of lower symmetry was looked for, except any that an order of spins or orbitals brings, so the crystal may be unstable against one.", "The hull is built from a list of measured and predicted phases of these elements, in the same method. Most of those were relaxed by a learned potential and then loosely by DFT, which in a few left the potential's cell as it was.", "In our tests the cohesive energies of 22 transition metals missed by 0.4 eV per atom on average, and a compound carries its elements' errors in proportion.", "The states at the Fermi level are averaged over about 0.1 eV.", "A label such as Cu1 counts that element's sites, in the structure's order.", "The formation energy is relative to fcc Cu and hcp Zn."], "structure": {"cell": {"a": 10.923, "b": 3.707, "c": 8.171, "beta": 116.66}, "sites": [["Cu", "2a", 0, 0, 0], ["Cu", "2a", 0.0832, 0, 0.7487], ["Cu", "2a", 0.1692, 0, 0.5003], ["Cu", "2a", 0.2523, 0, 0.2526], ["Cu", "2a", 0.4165, 0, 0.7472], ["Cu", "2a", 0.5003, 0, 0.5048], ["Cu", "2a", 0.8379, 0, 0.5041], ["Zn", "2a", 0.3354, 0, 0.9986], ["Zn", "2a", 0.5912, 0, 0.2597], ["Zn", "2a", 0.6605, 0, 0.9952], ["Zn", "2a", 0.7498, 0, 0.7396], ["Zn", "2a", 0.9195, 0, 0.2617]], "relaxed_in": "r²SCAN", "before_relaxation": {"source": "a calculated one from the Alexandria database", "space_group": "Cm", "cell": {"a": 11.16, "b": 3.707, "c": 8.384, "beta": 116.66}, "sites": [["Cu", "2a", 0, 0, 0], ["Cu", "2a", 0.0832, 0, 0.7484], ["Cu", "2a", 0.169, 0, 0.5], ["Cu", "2a", 0.2526, 0, 0.253], ["Cu", "2a", 0.4168, 0, 0.7471], ["Cu", "2a", 0.5005, 0, 0.5051], ["Cu", "2a", 0.8378, 0, 0.5044], ["Zn", "2a", 0.3359, 0, 0.9989], ["Zn", "2a", 0.5915, 0, 0.2592], ["Zn", "2a", 0.66, 0, 0.9951], ["Zn", "2a", 0.7499, 0, 0.7398], ["Zn", "2a", 0.9193, 0, 0.2621]]}}, "values": {"formation_energy_eV_per_atom": -0.073, "energy_above_hull_meV_per_atom": 26, "cohesive_energy_eV_per_atom": 2.96, "band_gap_eV": 0.0, "states_at_fermi_level_per_eV_per_atom": 0.27, "unenhanced_sommerfeld_coefficient_mJ_per_K2_per_mol_of_atoms": 0.63, "density_g_per_cm3": 8.67, "volume_Å3_per_atom": 12.32, "magnetic_order": "none", "dimensions_of_bonding": 3, "is_polar": true, "nearest_neighbours_Å": {"Cu–Zn": 2.51, "Cu–Cu": 2.52}, "neighbours": {"Cu1": "8 Zn at 2.56 to 2.65 Å and 4 Cu (1 at 2.59, 1 at 2.60 and 2 at 2.62 Å) [cuboctahedron]", "Cu2": "7 Cu (1 at 2.52, 2 at 2.57 and 4 at 2.59 Å) and 5 Zn (2 at 2.58, 1 at 2.59 and 2 at 2.62 Å) [cuboctahedron]", "Cu3": "5 Zn (1 at 2.54 and 4 at 2.55 Å) and 7 Cu at 2.55 to 2.63 Å [cuboctahedron]", "Cu4": "5 Cu (2 at 2.56, 1 at 2.60 and 2 at 2.61 Å) and 7 Zn at 2.57 to 2.64 Å [cuboctahedron]", "Cu5 and Cu6": "4 Zn at 2.52 to 2.60 Å and 8 Cu at 2.53 to 2.63 Å [cuboctahedron]", "Cu7": "3 Zn (2 at 2.51 and 1 at 2.53 Å) and 9 Cu at 2.52 to 2.61 Å [cuboctahedron]", "Zn1": "5 Cu (3 at 2.58, 1 at 2.59 and 1 at 2.61 Å) and 7 Zn (5 at 2.65 and 2 at 2.67 Å) [cuboctahedron]", "Zn2": "8 Cu at 2.53 to 2.65 Å and 4 Zn (1 at 2.59, 2 at 2.64 and 1 at 2.65 Å) [cuboctahedron]", "Zn3 and Zn5": "7 Cu at 2.51 to 2.65 Å and 5 Zn at 2.59 to 2.69 Å [cuboctahedron]", "Zn4": "9 Cu at 2.51 to 2.62 Å and 3 Zn (2 at 2.65 and 1 at 2.67 Å) [cuboctahedron]"}, "lowest_mixture_of_other_formulas": [{"formula": "Cu3Zn", "space_group": "Pm-3m", "share_of_atoms": 0.544, "formation_energy_eV_per_atom": -0.076, "structure_is_by_analogy": true}, {"formula": "Cu5Zn8", "space_group": "I-43m", "share_of_atoms": 0.456, "formation_energy_eV_per_atom": -0.126, "structure_is_from": "the Materials Project"}], "energy_above_that_mixture_meV_per_atom": 26}, "notes_on_the_results": {"notes": ["Another structure of this formula, one from Alexandria in space group C2/m, lies 8 meV per atom below the crystal. That structure has a formation energy of −0.080 eV per atom and 12.3 Å³ per atom, and is listed with 12 atoms in its primitive cell. On its own mesh of k-points, that structure's gap is zero in r²SCAN.", "No lower state came from starting with parallel spins."]}, "run_times": {"relaxation_and_ground_state": ["The learned potential PET-MAD, first guess at the structure, which DFT may not use (12 atoms): 10 s on 4 vCPUs (Intel Xeon).", "r²SCAN single point, 2 runs (12 atoms): 31 s (72 k-points, spin-polarised) and 35 s (240 k-points, light settings) on 4 vCPUs (Intel Xeon).", "r²SCAN single point, 3 runs (12 atoms): from 9 s (240 k-points, spin-polarised, light settings) to 37 s (735 k-points) on 16 vCPUs, summing to 60 s.", "r²SCAN relaxation, 2 runs (12 atoms): 27 s (240 k-points, 5 steps) and 2.1 min (735 k-points, 8 steps) on 16 vCPUs (Intel Xeon).", "r²SCAN single point with band energies (12 atoms, 288 k-points, bands at 424 k-points): 61 s on 16 vCPUs (Intel Xeon).", "Together these used 79 vCPU-minutes."]}}